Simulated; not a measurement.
{"title": "H₂O breaking the last Si–O back bond of (*O)Si(OH)₃, with a second H₂O as the proton's relay, on α-cristobalite SiO₂(101) with 4.9 NH₂ per nm² (after 2 H₂O)", "sort": "cleavage of the last back bond", "process": "chemical etching, by neutral molecules or atoms in a vacuum, with no ions, light or solvent", "equation": "(*O)Si(OH)₃ + H₂O(g) + H₂O(g) → *OH + H₂O(g) + Si(OH)₄(g)", "notation": "A star marks an atom that is bound to the rest of the solid, a dot a dangling bond, and (g) one molecule or atom in the gas.", "surface": "α-cristobalite SiO₂(101) with 4.9 NH₂ per nm². On the reacting Si atom, OH took the place of NH₂. The surface had already been through (*O)₃Si(OH) + H₂O(g) → (*O)₂Si(OH)₂ + *OH. Then came (*O)₂Si(OH)₂ + H₂O(g) → (*O)Si(OH)₃ + *OH. Each earlier step gave the lowest such product that a search found, whatever its barrier.", "molecules": ["H₂O, water"], "series": [{"series": "A molecule breaks one of a surface atom's bonds (the etchant: H₂O; the surface: α-cristobalite SiO₂(101) with 4.9 NH₂ per nm²; the site: 1; the bond: to *O (a back bond); the atom's end groups: (OH)₃; the atom's bonds to the solid: 1; the earlier steps: 2 × H₂O)", "what_changes": "the proton's relay", "here": "H₂O"}, {"series": "A molecule breaks one of a surface atom's bonds (the etchant: H₂O; the proton's relay: H₂O; the atom's end groups: (OH)₃; the atom's bonds to the solid: 1; the earlier steps: 2 × H₂O; the kind of bond: one to the solid)", "what_changes": "the surface and its site", "here": "α-cristobalite SiO₂(101) with 4.9 NH₂ per nm²; site 1; (*O)Si(OH)₃; bond to *O (a back bond)"}, {"series": "A molecule breaks one of a surface atom's bonds (the etchant: H₂O; the proton's relay: H₂O; the surface: α-cristobalite SiO₂(101) with 4.9 NH₂ per nm²; the site: 1; the atom's end groups at first: (OH); the kind of bond: one to the solid; the earlier steps' gas: H₂O)", "what_changes": "the number of earlier steps on that atom", "here": "2, (*O)Si(OH)₃, bond to *O (a back bond)"}], "method": {"slab": "The slab was cut from the bulk crystal, with two sheets of tetrahedra. Its lowest layers are held at the bulk's places, and their cut bonds are capped with H. Its top was annealed with the learned potential PET-MAD-S 1.6, and r²SCAN+rVV10 then chose among several forms. For this record DFT relaxed all but the 40 held atoms of the slab's 125 (Si₃₂N₇H₂₇O₅₉), in a periodic cell of 12.86 by 12.86 Å at 99° (1.63 nm²) that is 27.5 Å high. The cell's sides and the held atoms' places were set beforehand, with our DFT code, another plane-wave PAW code.", "dft": "Plane-wave PAW DFT in VASP 6.6.1, with a cutoff of 500 eV, the Γ point alone, Gaussian smearing of 0.01 eV and a dipole correction. Each gas is one molecule in a box, at the same cutoff. The PAW datasets are VASP's H_GW, N_GW_new, O_GW_new and Si, whose projectors are applied in real space on slabs. Structures were converged on r²SCAN+rVV10's own forces, to 0.03 eV/Å unless a doubt says otherwise, by our optimiser, in which a learned potential only chooses the next point. Each energy is then a single point from a fresh start, with its total moment held at a whole number. Where a closed shell on a slab had orbitals that polarise easily, or a narrow gap, a start with opposed moments was tried too, and a triplet if that won, if the gap was narrow or, in r²SCAN+rVV10, if one atom had filled and empty levels close together. A molecule with a small gap was tried at other total moments. Other methods began from r²SCAN+rVV10's moments, and on a slab kept an open shell's total. The lowest state is given, and that search can miss a lower one. The values in HSE06-D3(BJ), rev-vdW-DF2 and RPBE are such single points on r²SCAN+rVV10's structures, and not those methods' own minima or saddles. RPBE has no dispersion term, so can put a state that dispersion binds, as it does a large adsorbed molecule, far too high. Short launches in RPBE start each run, seed its spins, and print the charges of r²SCAN+rVV10's orbitals, which they then hold still. Their energies and forces, of which VASP can warn, aren't used. HSE06's exact exchange is on VASP's coarser grid (PRECFOCK = Fast), which by an estimate puts about 1% of such cases off by 0.02 to 0.05 eV, or over 10% of a small value.", "search": "Paths were searched with the potential PET-MAD (PET-MAD-S 1.6, learned from r²SCAN without spin), with D3(BJ) added. From 1 choice of reacting atoms it relaxed 179 poses with the bonds half made, tried to climb from 26 of them to saddles, and drove the bonds from 16 other starts, and found 26 paths, repeats included. 8 of the lowest paths were then tried in DFT. Each saddle has a negative curvature in DFT, and was followed down on both sides. A lower path, or another reaction altogether, may exist. Any barrier between the gas and the path's start wasn't searched for in DFT. Beside those counts, a second search from 40 new starts, with another learned potential, offered DFT two further paths. The lowest product was also sought by a second search, from new starts. Adsorbed forms were then sought again, by 236 relaxations on PET-MAD, this time also keeping those in which a proton passes to a base. DFT relaxed 1 of the new forms, which gave the adsorbed complex. ", "zero_point_terms": "They are harmonic, from the vibrations of 18 atoms at and around the reacting bonds, with all the others held. DFT's are from central differences of 0.03 Å, which soften the turning of an X–H, so that a free H₂'s or HF's reads up to about 200i cm⁻¹. "}, "known_errors": ["Where 17 saddles from the same search were set against experiments, mostly for small molecules on silicon and metals, r²SCAN+rVV10's energy from the gas was off by 0.38 eV on average (70% of their mean size), and too low in 16. Against seven measured activation energies of eliminations from silanes, halodisilanes and germanes in the gas, r²SCAN+rVV10 with zero-point terms was off by 0.18 eV on average (8%), and missed our mark on the changes between like reactions (0.28 eV off, or about 100% of their mean size). On those molecules ωB97M-V (7%) and CCSD(T) (5%) met our marks. The highest step of one atom's removal didn't predict the measured activation energies of eight whole etches of Si and SiO₂, and missed our mark. Three of those, all by halogens or their atoms, had a stage for which no path to a stable product was found, and the other five were off by 0.8 eV on average (about 80%). These checks, and any counts of repeated searches, are from calculations in our DFT code, another code. The quickest 26 of 28 steps that were searched afresh in both codes had the same sort of outcome, though in one a search found only a part of the path. Their r²SCAN+rVV10 barriers and other energies differed by a mean 0.018 eV (under 2%), and by at most 0.05 eV but for two reaction energies (0.13 and 0.28 eV), whose searches probably found different products. The other 2 weren't compared.", "In a random 44 steps with a whole barrier, a harder search from another seed moved that by a mean 0.04 eV (3%), and lowered no highest saddle by over 0.05 eV, but in two it found only a barrier 0.3 or 0.5 eV (5 or 48%) higher. Of eight with a partial or stray path, it lowered one by 1.05 eV (75% of those barriers' mean). Of 11 with no barrier, it gave a saddle in one. ", "Energies are electronic ones, extrapolated to no smearing, with no zero-point, thermal or entropy terms and no spin–orbit coupling. They hold for this slab and coverage, and the slab's size wasn't varied for this case.", "A lower adsorbed form may still lie nearby. ", "A surface that earlier steps prepared may not be in its lowest form. "], "doubts": ["Some of these results are doubtful; see the notes after them."], "reacting_bonds": {"mechanism_searched": "The reacting Si atom gains OH, and the O atom from which it parts gains H. The proton goes by way of a second H₂O, which takes it and gives up one of its own.", "site_and_mechanism": "by a relay", "bonds_to_form": ["Si81–O126", "O129–H127", "O85–H130"], "bonds_to_break": ["O126–H127", "O129–H130", "Si81–O85"]}, "outcome": "Two saddles were found on the path. The step's largest rise is from the adsorbed complex to the products apart. On the way other bonds change, and later change back (in intermediate 1, N100–H131 formed, and O129–H131 parted). A proton is held on the way by the surface's own N, so the surface helps this path as a base or a relay would. ", "values": [{"quantity": "barrier", "definition": "The energy of saddle 1 less that of the adsorbed complex. It's the path's largest rise from a minimum to a later saddle. The path itself starts 0.27 eV above the latter, and no barrier between those two was calculated.", "eV": {"r²SCAN+rVV10": 1.34, "HSE06-D3(BJ)": 1.43, "rev-vdW-DF2": 1.24, "RPBE": 1.21}, "agreement": "The slab's 3 methods with dispersion span 0.19 eV, or 14% of r²SCAN+rVV10's value.", "zero_point_term_to_add_eV": {"r²SCAN+rVV10": -0.04}}, {"quantity": "saddle's energy from the gas", "definition": "The energy of saddle 1 less that of the reactants apart. It's negative where the saddle lies below the gas's level.", "eV": {"r²SCAN+rVV10": -0.23, "HSE06-D3(BJ)": -0.02, "rev-vdW-DF2": -0.18, "RPBE": 0.73}, "agreement": "The slab's 3 methods with dispersion agree on the sign, and span 0.21 eV, or 91% of r²SCAN+rVV10's value. RPBE, without dispersion, has the opposite sign to r²SCAN+rVV10.", "zero_point_term_to_add_eV": {"r²SCAN+rVV10": 0.21}}, {"quantity": "reverse barrier, with further reactions", "definition": "The energy of saddle 1 less that of intermediate 2. It's the largest such rise on the way back from the path's end. It isn't that of the equation as written, since other bonds have changed too (in intermediate 2, N100–H131 formed, and O129–H131 parted).", "eV": {"r²SCAN+rVV10": 0.9, "HSE06-D3(BJ)": 0.99, "rev-vdW-DF2": 0.95, "RPBE": 1.23}, "agreement": "The slab's 3 methods with dispersion span 0.09 eV, or 10% of r²SCAN+rVV10's value.", "zero_point_term_to_add_eV": {"r²SCAN+rVV10": -0.04}}, {"quantity": "largest rise", "definition": "Each method's own largest rise from one state to a later one, between the reactants and the products, among the states that it calculated. In r²SCAN+rVV10 it's from the adsorbed complex to the products apart. In r²SCAN+rVV10 its surface after the step lies 0.23 eV above the lowest product found, so a better way to the gas may need up to that much less.", "eV": {"r²SCAN+rVV10": 2.45, "HSE06-D3(BJ)": 2.34, "rev-vdW-DF2": 2.24, "RPBE": 1.21}, "agreement": "The slab's 3 methods with dispersion span 0.21 eV, or 9% of r²SCAN+rVV10's value.", "zero_point_term_to_add_eV": {"r²SCAN+rVV10": -0.24}}, {"quantity": "adsorption energy", "definition": "The energy of the adsorbed complex less that of the reactants apart. It's negative where the gas binds, before it reacts. Only places near the reacting sites were searched.", "eV": {"r²SCAN+rVV10": -1.57, "HSE06-D3(BJ)": -1.44, "rev-vdW-DF2": -1.42, "RPBE": -0.47}, "agreement": "The slab's 3 methods with dispersion agree on the sign, and span 0.15 eV, or 10% of r²SCAN+rVV10's value. RPBE, without dispersion, has the same sign as r²SCAN+rVV10.", "zero_point_term_to_add_eV": {"r²SCAN+rVV10": 0.26}}, {"quantity": "reaction energy", "definition": "The energy of the products apart less that of the reactants apart. It's negative where the step releases energy. The surface after was relaxed from this path's end, and may not be in its lowest form.", "eV": {"r²SCAN+rVV10": 0.87, "HSE06-D3(BJ)": 0.89, "rev-vdW-DF2": 0.82, "RPBE": 0.24}, "agreement": "The slab's 3 methods with dispersion agree on the sign, and span 0.07 eV, or 8% of r²SCAN+rVV10's value. RPBE, without dispersion, has the same sign as r²SCAN+rVV10.", "zero_point_term_to_add_eV": {"r²SCAN+rVV10": 0.02}}, {"quantity": "reaction energy to the lowest product found", "definition": "The same equation's energy, to the lowest product of a separate search over sites and conformers, which a learned potential proposed and DFT relaxed. No path to that product is given. This case's series take this value. Its route or site: by a relay. In it O85 is bonded to H130 and Si61; H130 is bonded to O85.", "eV": {"r²SCAN+rVV10": 0.65, "HSE06-D3(BJ)": 0.67, "rev-vdW-DF2": 0.59, "RPBE": 0.02}, "agreement": "The slab's 3 methods with dispersion agree on the sign, and span 0.08 eV, or 12% of r²SCAN+rVV10's value."}, {"quantity": "reaction energy before anything leaves", "definition": "The energy of the path's end less that of the reactants apart. In r²SCAN+rVV10 the path's end lies 0.15 eV above the lowest adsorbed product found.", "eV": {"r²SCAN+rVV10": -0.98, "HSE06-D3(BJ)": -0.88, "rev-vdW-DF2": -0.9, "RPBE": -0.34}, "agreement": "The slab's 3 methods with dispersion agree on the sign, and span 0.10 eV, or 10% of r²SCAN+rVV10's value. RPBE, without dispersion, has the same sign as r²SCAN+rVV10.", "zero_point_term_to_add_eV": {"r²SCAN+rVV10": 0.22}}, {"quantity": "desorption energy of what leaves", "definition": "The energy of the products apart less that of the path's end. It includes the surface's relaxation afterwards, and no barrier to it was searched for. In r²SCAN+rVV10 its surface after the step lies 0.23 eV above the lowest product found, so a better way to the gas may need up to that much less. In r²SCAN+rVV10 the path's end lies 0.15 eV above the lowest adsorbed product found.", "eV": {"r²SCAN+rVV10": 1.86, "HSE06-D3(BJ)": 1.77, "rev-vdW-DF2": 1.72, "RPBE": 0.58}, "agreement": "The slab's 3 methods with dispersion agree on the sign, and span 0.14 eV, or 8% of r²SCAN+rVV10's value. RPBE, without dispersion, has the same sign as r²SCAN+rVV10.", "zero_point_term_to_add_eV": {"r²SCAN+rVV10": -0.21}}, {"quantity": "reaction energy to the lowest adsorbed product found", "definition": "The energy of a lower form of the path's end less that of the reactants apart. DFT had met it in this case's searches, and relaxed it again, but no path to it is given. The atoms that are to leave lie up to 3.7 Å from their places at the path's end, and the others up to 1.6 Å. No bond's length differs by over 15%. This adsorbed product's surface isn't in the lowest product's form, on which a lower adsorbed state probably exists.", "eV": {"r²SCAN+rVV10": -1.14, "HSE06-D3(BJ)": -1.05, "rev-vdW-DF2": -1.09, "RPBE": -0.7}, "agreement": "The slab's 3 methods with dispersion agree on the sign, and span 0.09 eV, or 8% of r²SCAN+rVV10's value. RPBE, without dispersion, has the same sign as r²SCAN+rVV10.", "zero_point_term_to_add_eV": {"r²SCAN+rVV10": 0.21}}, {"quantity": "desorption energy from the lowest adsorbed product found", "definition": "The energy of the products apart less that of this adsorbed product. It includes the surface's relaxation afterwards, and no barrier to it was searched for. Here the surface was relaxed from this product, and in r²SCAN+rVV10 lies 0.05 eV below the path's own surface after the step. In r²SCAN+rVV10 its surface after the step lies 0.17 eV above the lowest product found, so a better way to the gas may need up to that much less.", "eV": {"r²SCAN+rVV10": 1.96, "HSE06-D3(BJ)": 1.9, "rev-vdW-DF2": 1.85, "RPBE": 0.86}, "agreement": "The slab's 3 methods with dispersion agree on the sign, and span 0.11 eV, or 6% of r²SCAN+rVV10's value. RPBE, without dispersion, has the same sign as r²SCAN+rVV10.", "zero_point_term_to_add_eV": {"r²SCAN+rVV10": -0.18}}], "rate_constants": {"about": "log₁₀ of rates in s⁻¹ over one saddle at one site, by harmonic transition-state theory. Each takes its method's energies, and r²SCAN+rVV10's quantum vibrations of the atoms that the zero-point terms cover, with those under 50 cm⁻¹ raised to that. The spread is that of the methods with dispersion. It isn't the whole error, since tunnelling, other paths, anharmonic motion and the other atoms' entropy are left out. None is given where a barrier is too low for the theory, or from a molecule that the method binds by under 3kT. They haven't been checked against measurements, and aren't rates of growth or etching.", "tables": [{"of": "From the adsorbed complex over saddle 1. The molecule can desorb instead, so this doesn't rank gases by how readily they react. The products lie above this saddle, so the whole step can be far slower.", "rates": [{"celsius": 25, "log10_per_second": {"r²SCAN+rVV10": -9.9, "HSE06-D3(BJ)": -11.3, "rev-vdW-DF2": -8.0, "RPBE": -7.5}, "spread_in_decades": 3.3}, {"celsius": 250, "log10_per_second": {"r²SCAN+rVV10": -0.6, "HSE06-D3(BJ)": -1.4, "rev-vdW-DF2": 0.5, "RPBE": 0.8}, "spread_in_decades": 1.9}, {"celsius": 600, "log10_per_second": {"r²SCAN+rVV10": 4.3, "HSE06-D3(BJ)": 3.8, "rev-vdW-DF2": 5.0, "RPBE": null}, "spread_in_decades": 1.2}]}]}, "notes": ["Where two minima follow each other on the path, the saddle between them wasn't located. They can differ in conformation or in bonding.", "No saddle was located between intermediate 1 and intermediate 2. But a chain of 17 DFT points joins them, in steps of at most 0.45 Å for an atom and 0.15 Å for a bond, and in r²SCAN+rVV10 its top lies at -1.01 eV, against -0.23 eV for saddle 1."], "states": {"about": "All of these are r²SCAN+rVV10's, unless a key names another method. An atom's number is its place in the cell, and a bonded neighbour is any atom within about 1.3 times the sum of the covalent radii, which at a saddle can be a mere contact. Energies count from the surface before the step, with any arriving gas far away. An imaginary wavenumber is from DFT's curvature along a direction that the optimiser's model gave, so its size is roughly a lower limit. Stiff vibrations are the harmonic ones above 1300 cm⁻¹, of the atoms around the reacting bonds alone. A slab's gap and edges are those of the whole thin slab at its k-points, surface states and underside included, so they aren't the material's own. Where a molecule has no bound empty level, its LUMO is a state of its box. The dipole is the whole cell's, and is positive where its positive end is on top. Bader's charges are from VASP's smooth valence density, in basins that critic2 found, and in tests lay up to 0.23 e from those of our DFT code (about 6% of Si's, and 10% of H's). ", "in_order": [{"state": "the surface before the step", "is": "a minimum", "lengths_Å": {"Si81–O85": 1.62}, "stiff_vibrations_per_cm": [1595, 3433, 3562, 3583, 3703, 3866], "bonded_neighbours_Å": {"Si81": "O85 1.62, O120 1.63, O118 1.63, O123 1.65", "O85": "Si61 1.62, Si81 1.62"}, "bader_charges_e": {"Si81": 3.22, "O85": -1.63}, "gap_eV": {"r²SCAN+rVV10": 5.4, "HSE06-D3(BJ)": 6.04}, "band_edges_from_the_vacuum_eV": {"r²SCAN+rVV10": {"highest_filled": -6.04, "lowest_empty": -0.64}, "HSE06-D3(BJ)": {"highest_filled": -6.82, "lowest_empty": -0.79}}, "dipole_e_Å": 1.14, "angles_deg": {"Si81–O85–Si61": 150}}, {"state": "the first arriving gas", "is": "a molecule of H₂O", "lengths_Å": {"O126–H127": 0.96}, "stiff_vibrations_per_cm": [1629, 3778, 3882], "bonded_neighbours_Å": {"O126": "H127 0.96, H128 0.96", "H127": "O126 0.96"}, "bader_charges_e": {"O126": -1.25, "H127": 0.62}, "homo_lumo_gap_eV": {"r²SCAN+rVV10": 7.19, "HSE06-D3(BJ)": 7.95}}, {"state": "the second arriving gas", "is": "a molecule of H₂O", "lengths_Å": {"O129–H130": 0.96}, "stiff_vibrations_per_cm": [1629, 3778, 3882], "bonded_neighbours_Å": {"O129": "H130 0.96, H131 0.96", "H130": "O129 0.96"}, "bader_charges_e": {"O129": -1.25, "H130": 0.62}, "homo_lumo_gap_eV": {"r²SCAN+rVV10": 7.19, "HSE06-D3(BJ)": 7.95}}, {"state": "the adsorbed complex", "is": "a minimum off the path, the lowest that was found with the gas whole, which may lie at another site", "energy_eV": -1.57, "lengths_Å": {"O129–H127": 4.14, "O126–H127": 0.97, "O129–H130": 0.99, "O129–H122": 1.64, "H130–N98": 1.88}, "bonded_neighbours_Å": {"N98": "H102 1.01, H106 1.02, Si74 1.72", "H122": "O120 1.00", "O126": "H128 0.97, H127 0.97", "H127": "O126 0.97", "O129": "H131 0.98, H130 0.99", "H130": "O129 0.99"}, "bader_charges_e": {"N98": -1.68, "H122": 0.72, "O126": -1.36, "H127": 0.69, "O129": -1.36, "H130": 0.67, "sum over the atoms from the gas": -0.03}, "gap_eV": {"r²SCAN+rVV10": 5.54, "HSE06-D3(BJ)": 6.31}, "dipole_e_Å": 0.49}, {"state": "the path's start", "is": "a minimum", "energy_eV": -1.3, "lengths_Å": {"Si81–O126": 3.75, "O129–H127": 1.91, "O85–H130": 5.39, "O126–H127": 0.98, "O129–H130": 0.97, "Si81–O85": 1.67}}, {"state": "saddle 1", "is": "a saddle", "energy_eV": -0.23, "lengths_Å": {"Si81–O126": 1.75, "O129–H127": 1.29, "O85–H130": 4.75, "O126–H127": 1.13, "O129–H130": 0.97, "Si81–O85": 2.13}, "angles_deg": {"H127–O126–Si81": 129, "O85–Si81–O126": 79, "O126–H127–O129": 173, "H130–O129–H127": 104, "O129–H130–O85": 67, "Si81–O85–H130": 68}, "bonded_neighbours_Å": {"Si81": "O123 1.63, O118 1.65, O120 1.66, O126 1.75, O85 2.13", "O85": "Si61 1.61, Si81 2.13", "O126": "H128 0.98, H127 1.13, Si81 1.75", "H127": "O126 1.13", "O129": "H130 0.97, H131 1.02", "H130": "O129 0.97"}, "bader_charges_e": {"Si81": 3.21, "O85": -1.56, "O126": -1.45, "H127": 0.69, "O129": -1.31, "H130": 0.66}, "gap_eV": {"r²SCAN+rVV10": 5.38, "HSE06-D3(BJ)": 6.14}, "dipole_e_Å": 0.52}, {"state": "intermediate 1", "is": "a minimum", "energy_eV": -1.01, "lengths_Å": {"Si81–O126": 1.63, "O129–H127": 0.99, "O85–H130": 3.56, "O126–H127": 1.74, "O129–H130": 0.96, "Si81–O85": 3.48}, "other_bonds_since_the_reactants": "N100–H131 formed, and O129–H131 parted"}, {"state": "intermediate 2", "is": "a minimum", "energy_eV": -1.12, "lengths_Å": {"Si81–O126": 1.63, "O129–H127": 0.98, "O85–H130": 2.62, "O126–H127": 1.87, "O129–H130": 0.97, "Si81–O85": 3.6}, "bonded_neighbours_Å": {"Si81": "O120 1.63, O126 1.63, O123 1.63, O118 1.64", "O85": "Si61 1.59", "O126": "H128 1.02, Si81 1.63", "H127": "O129 0.98", "O129": "H130 0.97, H127 0.98", "H130": "O129 0.97"}, "bader_charges_e": {"Si81": 3.21, "O85": -1.52, "O126": -1.52, "H127": 0.68, "O129": -1.31, "H130": 0.64}, "gap_eV": {"r²SCAN+rVV10": 5.47, "HSE06-D3(BJ)": 6.21}, "dipole_e_Å": 0.62, "other_bonds_since_the_reactants": "N100–H131 formed, and O129–H131 parted"}, {"state": "saddle 2", "is": "a saddle", "energy_eV": -0.77, "lengths_Å": {"Si81–O126": 1.64, "O129–H127": 0.98, "O85–H130": 1.42, "O126–H127": 1.97, "O129–H130": 1.09, "Si81–O85": 3.79}, "angles_deg": {"H127–O126–Si81": 130, "O85–Si81–O126": 38, "O126–H127–O129": 133, "H130–O129–H127": 100, "O129–H130–O85": 166, "Si81–O85–H130": 81}, "imaginary_wavenumber_per_cm": 386, "bonded_neighbours_Å": {"Si81": "O120 1.62, O123 1.63, O118 1.63, O126 1.64", "O85": "Si61 1.61", "O126": "H128 0.99, Si81 1.64", "H127": "O129 0.98", "O129": "H127 0.98, H130 1.09, H131 1.12", "H130": "O129 1.09"}, "bader_charges_e": {"Si81": 3.21, "O85": -1.5, "O126": -1.52, "H127": 0.67, "O129": -1.29, "H130": 0.66}, "gap_eV": {"r²SCAN+rVV10": 5.44, "HSE06-D3(BJ)": 6.14}, "dipole_e_Å": 0.81}, {"state": "the path's end", "is": "a minimum", "energy_eV": -0.98, "lengths_Å": {"Si81–O126": 1.64, "O129–H127": 0.97, "O85–H130": 1.02, "O126–H127": 2.21, "O129–H130": 1.6, "Si81–O85": 3.91}, "bonded_neighbours_Å": {"Si81": "O120 1.62, O123 1.63, O118 1.64, O126 1.64", "O85": "H130 1.02, Si61 1.65", "O126": "H128 0.97, Si81 1.64", "H127": "O129 0.97", "O129": "H127 0.97, H131 0.99", "H130": "O85 1.02"}, "bader_charges_e": {"Si81": 3.21, "O85": -1.5, "O126": -1.49, "H127": 0.66, "O129": -1.33, "H130": 0.69}, "gap_eV": {"r²SCAN+rVV10": 5.47, "HSE06-D3(BJ)": 6.22}, "dipole_e_Å": 0.63}, {"state": "the surface after the step", "is": "a minimum", "lengths_Å": {"O85–H130": 0.96}, "stiff_vibrations_per_cm": [1589, 3441, 3517, 3786], "bonded_neighbours_Å": {"O85": "H130 0.96, Si61 1.64", "H130": "O85 0.96"}, "bader_charges_e": {"O85": -1.49, "H130": 0.69}, "gap_eV": {"r²SCAN+rVV10": 5.06, "HSE06-D3(BJ)": 5.73}, "band_edges_from_the_vacuum_eV": {"r²SCAN+rVV10": {"highest_filled": -5.72, "lowest_empty": -0.66}, "HSE06-D3(BJ)": {"highest_filled": -6.48, "lowest_empty": -0.75}}, "dipole_e_Å": 1.06}, {"state": "the first leaving gas", "is": "a molecule of H₂O", "lengths_Å": {"O129–H127": 0.96}, "stiff_vibrations_per_cm": [1632, 3775, 3879], "bonded_neighbours_Å": {"H127": "O129 0.96", "O129": "H131 0.96, H127 0.96"}, "bader_charges_e": {"H127": 0.62, "O129": -1.22}, "homo_lumo_gap_eV": {"r²SCAN+rVV10": 7.2, "HSE06-D3(BJ)": 7.95}}, {"state": "the second leaving gas", "is": "a molecule of SiH₄O₄", "lengths_Å": {"Si81–O126": 1.63}, "stiff_vibrations_per_cm": [3854, 3857, 3859, 3865], "bonded_neighbours_Å": {"Si81": "O118 1.63, O120 1.63, O126 1.63, O123 1.63", "O126": "H128 0.96, Si81 1.63"}, "bader_charges_e": {"Si81": 3.23, "O126": -1.46}, "homo_lumo_gap_eV": {"r²SCAN+rVV10": 7.19, "HSE06-D3(BJ)": 7.91}}]}, "structures": {"about": "Positions in Å of the reacting groups and the atoms that hold them, with the vacuum along +z. The minima and saddles are r²SCAN+rVV10's. The slab is periodic in its plane, so two bonded atoms may be printed a cell apart.", "the path's start": "Si61 7.48 14.03 11.81; Si81 6.09 13.38 14.42; O85 6.43 13.27 12.79; O118 5.40 14.84 14.66; H119 4.59 15.00 14.16; O120 7.44 13.35 15.27; H122 7.85 12.48 15.56; O123 5.10 12.12 14.73; H125 4.32 12.13 14.16; O126 8.64 11.16 16.04; H127 9.60 11.33 15.99; H128 8.52 10.35 15.51; O129 11.32 11.56 15.19; H130 10.97 10.95 14.52; H131 11.07 12.45 14.84", "saddle 1": "Si61 7.31 13.99 11.88; Si81 6.06 12.99 14.88; O85 6.21 13.23 12.77; O118 5.85 14.63 14.83; H119 5.46 14.90 14.00; O120 6.43 12.99 16.49; H122 6.66 12.13 16.85; O123 4.75 12.04 14.71; H125 4.15 12.22 13.97; O126 7.42 11.94 14.51; H127 8.48 11.99 14.90; H128 7.42 11.53 13.63; O129 9.73 11.99 15.21; H130 10.11 11.28 14.65; H131 10.09 12.87 14.82", "saddle 2": "Si61 7.40 14.01 11.79; Si81 4.49 14.65 15.76; O85 6.53 13.23 12.89; O118 3.63 16.02 15.56; H119 3.36 16.23 14.65; O120 4.77 14.50 17.35; H122 4.22 15.02 17.93; O123 3.71 13.33 15.20; H125 3.64 13.31 14.23; O126 5.95 14.76 15.02; H127 7.61 13.73 15.35; H128 6.01 14.28 14.15; O129 8.13 13.12 14.79; H130 7.46 13.02 13.94; H131 9.06 13.65 14.47", "the path's end": "Si61 7.48 14.05 11.78; Si81 4.43 14.66 15.79; O85 6.56 13.20 12.85; O118 3.50 15.99 15.61; H119 3.29 16.23 14.69; O120 4.68 14.48 17.38; H122 4.15 15.03 17.96; O123 3.75 13.31 15.19; H125 3.65 13.31 14.22; O126 5.90 14.89 15.09; H127 7.64 13.58 15.49; H128 5.99 14.45 14.23; O129 8.10 12.96 14.92; H130 7.13 12.94 13.65; H131 8.95 13.41 14.68"}, "notes_on_the_results": {"doubts": ["Its top sheet keeps the crystal's tilts. In r²SCAN+rVV10 another pattern of tilts is lower, by 9 meV for each NH₂."]}, "run_times": ["relaxations with the learned potential PET-MAD and D3(BJ), 2 runs (119 to 125 atoms): 154 to 578 s each on 8 vCPUs (AMD EPYC, Intel Xeon).", "search for the lowest product with the learned potential PET-MAD and D3(BJ), 4 runs (122 to 131 atoms): 376 to 538 s each on 16 vCPUs (AMD EPYC, Intel Xeon).", "search for the step's paths with the learned potential PET-MAD and D3(BJ) (131 atoms): 8,584 s on 16 vCPUs (AMD EPYC).", "starts for a second search with the learned potential PET-MAD and D3(BJ) (131 atoms): 403 s on 8 vCPUs (Intel Xeon).", "searches for saddles and their ends with a learned potential, and not DFT (131 atoms): 260 s on one shared H100.", "single points on a second search's paths with the learned potential PET-MAD and D3(BJ) (131 atoms): 384 s on 4 vCPUs (Intel Xeon).", "first guesses at the step's saddles with the learned potential PET-MAD and D3(BJ) (128 atoms): 483 s on 16 vCPUs (AMD EPYC).", "relaxations with a learned potential, and not DFT (119 atoms): 36 s on one shared H100.", "checks of the proposed structures with the learned potential PET-MAD and D3(BJ) (128 atoms): 109 s on 8 vCPUs (AMD EPYC).", "search for adsorbed complexes with the learned potential PET-MAD and D3(BJ), 4 runs (131 atoms): 811 to 1,234 s each on 16 vCPUs (AMD EPYC, Intel Xeon).", "single points of a molecule or a capped cluster in HSE06-D3(BJ), ωB97M-V, r²SCAN+rVV10, in a triple-zeta basis, in PySCF, 2 runs (3 to 9 atoms): 12 to 51 s each on 8 vCPUs (AMD EPYC).", "CCSD(T) of a molecule or a capped cluster in a triple-zeta basis, with MP2 in a quadruple-zeta one, in PySCF, 2 runs (3 to 9 atoms): 6 to 63 s each on 8 vCPUs (AMD EPYC)."]}